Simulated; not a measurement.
{"what": "Modifying a surface, as before an etch: OH replaced by Br, on β-Si₃N₄(0001) with 6.0 OH and 6.0 NH per nm²", "coverage": "6 exchanges in the cell, which is 4.0 per nm², or 2 for each (1×1) cell of the unreconstructed face", "series": "The coverage changes, through 1, 3, 6 and 9 in the cell.", "method": "Plane-wave PAW DFT in our DFT code, with a smooth cutoff centred on 570 eV, a Γ-centred 2×2 mesh, a dipole correction, and Gaussian smearing of 0.02 eV, extrapolated to zero. Slabs and gases were relaxed in r²SCAN+rVV10. RPBE, rev-vdW-DF2 and HSE06 are single points on the r²SCAN+rVV10 structures and lattice, and of those only rev-vdW-DF2 has dispersion. The cell keeps the untreated lattice, so a modified layer can be strained. Energies have no zero-point, thermal or spin–orbit terms, and none is a barrier. Each slab's energy had a search for lower electronic states, spin-polarised ones included (a lighter one in HSE06). Each gas is the lowest of a few shapes, in each functional's own lowest spin, which needn't be the measured ground state.", "starting_surface": "H₃₆N₆₀O₉Si₄₅, over 149.9 Å². The slab was cut from the bulk crystal, with five atomic planes. Its lowest layers are held at the bulk's places, and their cut bonds are capped with H. Its top was annealed with the learned potential PET-MAD-S 1.6, and r²SCAN+rVV10 then chose among several forms. The crystal's own narrow channels run straight through the slab, to its held back. Its lowest empty level lies at its back.", "search": "Basin hopping with short anneals, on the learned potentials PET-MAD-XS and PET-MAD-S (1.6), which have no spin, tried 7,536 structures, with the added atoms on the surface, in its bonds and beneath it. The lowest structures with other added elements were also tried here, first on a learned potential. The surface's own atoms could move, but none was added or lost beyond the exchange, which fixes only the net composition. A structure didn't count if a molecule had come off (but for a hydride that hydrogen bonds hold), if two like added atoms had bonded, if one lay among the held atoms, or if it stood over 6 Å above the starting top. DFT calculated 16 of them and relaxed 12, with PET-MAD-S choosing the optimiser's steps. The lowest in this cell needn't be the real surface's form, nor one that it can reach.", "known_errors": "This surface's values haven't been checked against measurements. On elemental metals, r²SCAN+rVV10 overbound 14 measured adatoms by a mean 12% of their bonds (0.41 eV), and RPBE erred by 5%. Against nine measured enthalpies of reactions among main-group gases, the bare electronic energies were off by a mean 2% (0.16 eV) in r²SCAN+rVV10, 8% in RPBE, 5% in rev-vdW-DF2 and 2% in HSE06. Against four of tungsten's fluorides, which also lack spin–orbit coupling, r²SCAN+rVV10 overbound by a mean 7% (0.9 eV). Removal energies haven't been checked against measurements, and aren't etch rates. They can jump by several eV between coverages, with how well the hole heals. Of about 1,600 whose remaining atoms another calculation also reached, a fifth were over 10% lower with the rest in its lowest known form. RPBE's removal energies can be far below the others'. In one test each on Si, TiN and HfO₂, relaxing the slabs in RPBE at its own volume raised them by 1, 5 and 19% (up to 0.65 eV), which closed under a fifth of that difference. A second search, twice as hard and from another seed, ended over 0.05 eV a cell above or below the first in 3 of 78 plain overlayers, and in 33 of 76 rebuilt layers. Those 33 differed by a median 3% of the mean reaction energy (0.04 eV), and four by over 10%. On the same structures and one k-point, VASP differed from our DFT code by a mean 0.7% in both 173 reaction energies (0.01 eV) and 100 removal energies (0.03 eV).", "lowest_structure_in_r²SCAN+rVV10": "The added atoms lie on the surface, and break none of its back bonds.", "reaction_energies_eV (negative is downhill)": [{"reaction": "OH(surface) + HBr(g) → Br(surface) + H₂O(g)", "mean_from_the_starting_surface": {"r²SCAN+rVV10": 0.33, "RPBE": 0.35, "rev-vdW-DF2": 0.3, "HSE06": 0.36}, "methods_on_its_sign": "they agree", "mean_from_3_to_6_in_the_cell": {"r²SCAN+rVV10": 0.32, "RPBE": 0.37, "rev-vdW-DF2": 0.3, "HSE06": 0.37}}, {"reaction": "OH(surface) + 1/2 Br₂(g) → Br(surface) + 1/2 O₂(g) + 1/2 H₂(g)", "mean_from_the_starting_surface": {"r²SCAN+rVV10": 2.29, "RPBE": 2.24, "rev-vdW-DF2": 2.28, "HSE06": 2.44}, "methods_on_its_sign": "they agree"}], "the_modified_layer": {"about": "All in r²SCAN+rVV10, as means over each group. For the surface's own atoms, two numbers are the values before and after the modification. Bonds are judged by distance. A back bond joins two of the starting surface's atoms, other than H and terminal groups, and counts as broken once it's 25% longer or another atom has gone into it. ICOHP (more negative for a stronger covalent bond, and not a bond energy) and the bond order ICOBI come from our DFT code's own, still provisional projection, and compare only between bonds of the same elements. Bader's charges are left out where their basins are in doubt. Löwdin's depend on the projection, and show only trends.", "added_atoms": [{"atoms": "6 Br, bonded to 1 Si", "height_over_those_Å": 1.99, "Bader_charge_e": -0.73, "Löwdin_charge_e": -0.21, "Br–Si": {"length_Å": 2.247, "ICOHP_eV": -6.53, "ICOBI": 0.85}}], "lowest_and_highest_added_atom_over_the_starting_top_Å": [0.66, 0.67], "mean_distance_to_the_nearest_like_added_atom_Å": {"Br": 4.23}, "the_surface's_atoms": [{"atoms": "6 Si, bonded to 1 Br of the added atoms", "rise_Å": -0.02, "Bader_charge_e": [3.25, 3.13], "change_of_Löwdin_charge_e": -0.21, "back_bonds_an_atom": {"before": 3.0, "kept": 3.0}, "kept_back_bonds": {"to": "N", "length_Å": [1.724, 1.711], "ICOHP_eV": [-8.18, -8.15], "ICOBI": [0.781, 0.808]}}], "broken_back_bonds_in_the_cell": 0}, "levels_eV": {"about": "The edges are the highest filled and lowest empty levels on the mesh, from the vacuum over the top face. The whole slab's are often states of its untreated back, so the upper half's take only levels with a third or more of their weight above about the starting slab's middle, and can jump by 1 eV or more as a level crosses that share. They are a thin slab's, which may be surface states, and aren't the bulk's ionisation energy or electron affinity.", "edges": {"r²SCAN+rVV10": {"before": {"whole_slab": [-6.61, -1.92], "upper_half": [-6.83, -1.44]}, "after": {"whole_slab": [-6.42, -1.77], "upper_half": [-6.45, -1.34]}}, "HSE06": {"before": {"whole_slab": [-7.24, -2.17], "upper_half": [-7.47, -1.27]}, "after": {"whole_slab": [-7.03, -1.98], "upper_half": [-7.06, -1.22]}}}, "rise_of_the_vacuum_level_over_the_held_atoms'_potential": {"r²SCAN+rVV10": -0.17, "RPBE": -0.16, "rev-vdW-DF2": -0.22, "HSE06": -0.19}}, "other_structures": {"others_that_r²SCAN+rVV10_relaxed_to_within_0.01_to_0.2_eV_a_cell": 6, "some_with_other_sites_or_bonds (which needn't be the next lowest)": [{"r²SCAN+rVV10_energy_above_this_one_eV_a_cell": 1.19, "added_atoms": "6 Br bonded to 1 Si. Broken bonds of the surface's own: 1. New ones: 1."}]}, "structure": {"about": "Relaxed in r²SCAN+rVV10, in Cartesian Å, and without its 81 deepest atoms.", "cell": [[13.158, 0.0, 0.0], [-6.579, 11.395, 0.0], [0.0, 0.0, 28.0]], "added": ["Br 2.04 8.91 10.99", "Br 6.69 8.97 10.99", "Br 4.42 4.91 10.99", "Br 8.65 5.14 10.98", "Br 0.12 5.13 10.98", "Br 10.97 1.12 10.98"], "others": ["H 6.18 2.06 10.44", "H -1.31 8.82 10.43", "H 1.72 0.52 10.43", "O 6.78 1.31 10.34", "O -2.26 8.67 10.34", "O 2.05 1.42 10.34", "H 4.55 9.55 9.78", "H 6.00 6.49 9.78", "H 2.63 6.75 9.78", "H -2.00 5.76 9.78", "H 9.18 2.98 9.78", "H -0.59 2.66 9.78", "H 4.21 1.82 9.67", "H -3.68 10.33 9.67", "H -0.52 10.64 9.67", "N 2.20 3.77 9.08", "N -4.36 7.62 9.08", "N 8.74 0.01 9.08", "Si 1.52 9.83 9.01", "Si 3.89 4.00 9.01", "Si 7.75 8.96 9.01", "Si 1.54 2.19 9.00", "Si -2.66 7.83 9.00", "Si 7.70 1.37 9.00", "Si 8.13 6.04 9.00", "Si 10.44 0.22 9.00", "Si 1.17 5.13 9.00", "N -0.17 10.00 8.96", "N -4.41 10.34 8.96", "N 4.59 2.45 8.96", "N 4.55 10.08 8.92", "N 6.45 6.22 8.92", "N 2.16 6.50 8.92", "N -1.99 6.28 8.92", "N 8.71 2.73 8.92", "N -0.14 2.38 8.92", "N 4.39 0.00 7.66", "N 4.39 7.60 7.65", "N -2.19 3.80 7.64", "N 6.79 9.02 7.57", "N 4.42 4.80 7.57", "N 1.95 8.97 7.57", "Si 5.07 9.19 7.56", "Si 2.67 7.39 7.56", "Si 5.42 6.21 7.56", "Si -1.51 5.38 7.56", "Si 9.25 3.60 7.56", "Si -1.16 2.41 7.56", "N 0.21 5.18 7.56", "N 8.57 5.19 7.55", "N 10.96 1.03 7.55", "Si -3.91 11.20 7.55", "Si 5.08 1.58 7.55", "Si -1.17 10.01 7.55", "N 1.97 1.38 7.53", "N -2.18 8.62 7.53", "N 6.79 1.40 7.53"]}, "run_times": ["r²SCAN+rVV10 relaxation of the starting surface in our DFT code, with other functionals' single points (150 atoms): 835 s on 16 vCPUs (AMD EPYC).", "r²SCAN+rVV10 relaxations of a gas in our DFT code, with other functionals' single points, 5 runs (2 to 3 atoms): 29 to 800 s each on 8 vCPUs (AMD EPYC).", "relaxations with the treatment undone, on the learned potential PET-MAD-S (1.6): 436 s on 16 vCPUs (AMD EPYC).", "HSE06 single points in our DFT code, from r²SCAN+rVV10's states, 2 runs (144 to 150 atoms): 35 to 36 s each on one H100.", "basin hopping on the learned potentials PET-MAD-XS and PET-MAD-S (1.6), 2 runs (144 atoms): 3,497 to 6,115 s each on 16 vCPUs (AMD EPYC).", "r²SCAN+rVV10 relaxations of a coverage's candidates in our DFT code, with other functionals' single points (144 atoms): 3,913 s on 16 vCPUs (Intel Xeon).", "relaxations with a learned potential, and not DFT (144 atoms): 1 s on one shared H100.", "a look for atoms to remove, on the learned potential PET-MAD-S (1.6): 1 s on 16 vCPUs (AMD EPYC)."]}